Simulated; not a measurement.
{"formula": "HfO2", "space_group": "Pca2_1", "property": "point defect", "of": {"defect": "Mn on Hf's site"}, "method": {"name": "HSE06 supercell at one k-point, with the atoms relaxed from where r²SCAN left them after a search in PBEsol, and corrected for its size, with r²SCAN's changes of energy in a larger supercell of 192 atoms", "program": "VASP 6.6.1, with our DFT code for the band gap and the permittivities, and pydefect 0.10.1 for the correction", "known_error": "Twelve levels of V to Ni in five semiconductors, none an oxide or halide, lay 0.2 eV too near the valence band on average and up to 0.75; those tests had no larger supercell and no relaxation in the hybrid. This method failed a later check on 3d metals on a host atom's site, though it would have passed without the cases in Ge. It missed 10 of 29 measured levels, and we allowed at most a fifth. With each missed one put at a band edge, it was off by 22% of the gap on average, and a guess of mid-gap by 22%. That leaves out 16 more, which it hadn't settled or hadn't been run for. Of the 14 in hosts other than Ge it missed 1, and was off by 9%, against that guess's 22%."}, "notes": ["Charges from +3 to −3 were calculated, in a supercell of 96 atoms whose images lie 10.5 Å apart. There, at one mean-value k-point, away from Γ, VASP relaxed 75 defect structures with PBEsol, and then, with r²SCAN, the best at each charge that the defect held. A relaxation stops, often at its first step in the second functional, once it is predicted to gain under 4 meV more in the first or 8 meV in the second, and that gain is counted. One that runs out of steps may have up to 50 meV left. The size correction (after Kumagai and Oba) uses a static permittivity of 19 to 24 by axis.", "The remaining notes are on the crystal's structure and ground state.", "The gap in r²SCAN is typically 20 to 30% too narrow, by our tests."], "caution": "Some of these results are doubtful; see the notes after them.", "structure": {"cell": {"a": 5.247, "b": 5.031, "c": 5.06}, "sites": [["Hf", "4a", 0.0325, 0.233, 0], ["O", "4a", 0.133, 0.43, 0.3602], ["O", "4a", 0.2321, 0.9611, 0.7499]], "relaxed_in": "r²SCAN", "starting_structure": "a calculated one from the Materials Project"}, "values": {"stable_charges": null, "transition_levels": null}, "ground_state": {"method": "r²SCAN", "program": "our DFT code", "energy_above_hull_meV_per_atom": 20, "magnetic_order": "none"}, "notes_on_the_results": {"notes": ["VASP then relaxed the perfect cell and eight of the defect's structures in HSE06, on the same lattice. The perfect cell's atoms moved by up to 0.01 Å, which gained 0.02 eV, and the defect's structures were given the same moves beforehand. The valence-band top is the perfect cell's highest level, moved by r²SCAN's step from its k-point to the true top, and the gap of 6.1 eV is HSE06's by our DFT code. These values leave out spin–orbit coupling, which narrows the ground state's gap by 0.05 eV.", "With r²SCAN, VASP also relaxed the states that are stable or nearly so in a larger supercell, of 192 atoms whose images lie 14.3 Å apart, and corrected them likewise. That changed their energies by +0.22 eV at +3, +0.01 eV at +2, +0.02 eV at +1, +0.01 eV at 0, +0.01 eV at −1, +0.02 eV at −2 and +0.03 eV at −3. HSE06 wasn't run in that cell, and its energies at those charges are given the same changes.", "Its levels in HSE06 aren't settled, since not every run finished soundly.", "Counting from the valence-band top, the study from r²SCAN's energies, in the same gap, has (+1/0) at 0.80 eV; (0/−1) at 2.21 eV; (−1/−2) at 2.98 eV; (−2/−3) at 6.07 eV.", "These further numbers aren't settled. By HSE06's own states, at +3, +1, 0, −1, −2 and −3, (+1/0) lies 0.78 eV above the valence-band top, (0/−1) lies 1.66 eV above the valence-band top and (−1/−2) lies 2.62 eV above the valence-band top.", "This defect has settled charges or levels only in r²SCAN, so no other functional confirms them. The defect wasn't calculated in DD-RSH-CAM.", "Across a series of dopants on Hf's site in this crystal, r²SCAN, HSE06 and DD-RSH-CAM mostly agree on the trend of the levels that all three give as values. Among 10 dopants, 29 pairs of those levels have the same charges and lie at least 5% of the gap apart in some functional, and all three put 26 of these pairs in the same order. That leaves out any level that one of them doesn't settle, on which they may agree less. On whether a dopant can turn positive, negative, both or neither anywhere in the gap, they agree for 10 of the 10 whose stable charges all three give.", "The remaining notes are on the crystal's structure and ground state.", "The crystal lies 20 meV per atom above another structure of this formula, a measured one (COD 1528988) in space group P2_1/c."]}, "run_times": {"this_property": ["Our DFT code, r²SCAN single point (12 atoms, 96 k-points): 13 s on 4 vCPUs (AMD EPYC).", "Our DFT code, HSE06 single point with band energies (12 atoms, 36 k-points, bands at 10 k-points): 60 s on 16 vCPUs (AMD EPYC).", "Our DFT code, r²SCAN single point with band energies (12 atoms, 128 k-points, bands at 4 k-points): 17 s on 4 vCPUs (AMD EPYC).", "Our DFT code, r²SCAN DFPT Γ-point phonons, permittivity and Born charges with their ground state (12 atoms, 96 k-points, further k-points of its own for the field's response): 32 s on 16 vCPUs (AMD EPYC).", "pydefect, finite-size charge corrections, 86 runs: 2 to 4 s each on 4 vCPUs, summing to 3.7 min.", "Its runs, timed or not, include those on the perfect crystal, and the semilocal search for the defect's structures."]}}